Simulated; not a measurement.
{"material": "amorphous Sn₄₄In₂₃Zn₂₂Ga₁₁ oxide", "family": "amorphous oxide semiconductors", "design": {"base": "Sn", "second": "Ga", "second_percent": 11, "third": "Zn", "third_percent": 22, "fourth": "In", "fourth_percent": 23}, "nominal_atomic_percent": {"Ga": 4.21, "In": 8.81, "O": 61.69, "Sn": 16.86, "Zn": 8.43}, "method": "One cell of this glass, which learned potentials quenched from the melt and DFT then relaxed. One cell's values scatter about the glass's. Springs kept the hot anions from pairing. So fast a quench leaves more disorder than a real glass has, and the composition may really crystallise or unmix. VASP then calculated the cells in r²SCAN+rVV10 at one k-point, without spin. A cell counts as relaxed if no force is over 0.15 eV/Å. A learned potential proposes how the ions follow a strain or a field, and directions in which it slides are pinned. That can leave one cell's modulus a fifth too high. The moduli are Voigt's averages, an upper bound. Neighbours are counted within 1.32 times the cation's usual distance to its three nearest anions, and their means are over the cations. The mean bond length averages each kind of bond's median. The formation energy is from the elements' crystals and molecules, whose runs had their own cutoff and k-meshes, with no correction. The electrons' responses are plain r²SCAN's. The spectrum is of independent electrons on a finer mesh, with the empty bands raised by HSE06's shift. Tauc's line is fitted where α is 30,000 to 200,000 per cm, and no gap is given where it ends well below the cells' lowest transitions. The index is at 633 nm, from ε∞ in a finite field, with that spectrum's dispersion.", "check_against_measurements": {"summary": "Against measurements on dense films and bulk glasses of oxides and oxynitrides, this method's mean error, and its root-mean-square error in a change, were: density 1% low and 5% (45 cases); Young's modulus 18% low and 21% (29 cases); index 1% high and 3% (34 cases); dielectric constant κ 3% low and 37% (76 cases); Tauc gap 13% low and 23% (31 cases, and 1 with no value). Over amorphous materials of all sorts, they were 1% high and 2% for 50 bond lengths, and 1% high and 13% for 53 coordination numbers. No formation energy or thermal conductivity was compared.", "properties": {"density": {"bar": "met", "least_change_taken_as_resolved": "12%"}, "Young's modulus": {"bar": "missed, with an error in a change of 21% (23% among films), against a bar of 11% and 64% for predicting no change", "least_change_taken_as_resolved": "26%"}, "refractive index": {"bar": "missed, with an error in a change of 4.1% among films, against a bar of 3.5% and 19% for predicting no change", "least_change_taken_as_resolved": "7%"}, "dielectric constant κ": {"bar": "missed, with an error in a change of 37% (45% among films), against a bar of 15% and 90% for predicting no change", "least_change_taken_as_resolved": "57%"}, "mean bond length": {"bar": "missed, with an error in a change of 2.7% among films, against a bar of 2% and 22% for predicting no change", "least_change_taken_as_resolved": "4%"}, "mean coordination number": {"bar": "missed, with an error in a change of 13% (15% among films), against a bar of 10% and 69% for predicting no change", "least_change_taken_as_resolved": "17%"}}}, "atoms_in_the_cell": {"Ga": 4, "In": 8, "O": 61, "Sn": 17, "Zn": 9}, "density_g_per_cm3": 6.427, "youngs_modulus_gpa": 130.284, "mean_coordination": 5.316, "mean_bond_length_angstrom": 2.063, "formation_energy_ev_per_atom": -1.748, "bulk_modulus_gpa": 121.317, "shear_modulus_gpa": 49.312, "failures": [], "structure_from_the_learned_potential": {"cubic_cell_side_angstrom": 10.753, "positions_angstrom": {"Ga": [[3.453, 1.43, 7.668], [2.035, 6.514, 2.765], [6.884, 8.732, 4.901], [5.337, 2.034, 2.008]], "In": [[1.092, 3.862, 8.175], [8.789, 0.583, 5.181], [10.679, 3.597, 4.329], [3.628, 9.231, 6.625], [4.768, 6.833, 10.045], [1.214, 1.144, 5.843], [9.893, 8.595, 3.091], [10.331, 7.119, 10.45]], "O": [[2.782, 7.199, 10.47], [8.483, 7.902, 4.629], [6.871, 10.5, 5.313], [4.753, 3.905, 4.032], [1.731, 5.037, 4.321], [8.909, 5.074, 7.687], [6.138, 5.923, 8.819], [1.856, 5.377, 6.917], [4.463, 4.902, 6.781], [1.841, 8.104, 6.674], [4.941, 1.703, 8.882], [0.853, 7.582, 3.858], [5.508, 3.691, 1.157], [8.415, 4.381, 0.173], [3.252, 9.873, 4.557], [1.824, 0.078, 1.431], [3.94, 6.534, 3.716], [5.186, 8.09, 5.456], [7.311, 2.827, 8.661], [1.34, 3.178, 0.526], [9.393, 9.617, 8.824], [3.058, 5.137, 1.892], [9.971, 5.516, 5.009], [8.249, 7.352, 10.082], [8.664, 2.925, 5.231], [0.148, 2.921, 6.472], [0.974, 8.351, 9.272], [8.74, 7.097, 1.943], [10.194, 2.986, 9.087], [2.116, 10.721, 7.327], [2.937, 2.46, 6.148], [6.441, 1.086, 0.73], [3.983, 1.664, 0.507], [0.776, 5.588, 9.432], [1.08, 1.83, 3.937], [4.703, 0.264, 6.809], [10.191, 7.503, 6.903], [2.415, 2.397, 8.871], [0.692, 6.158, 1.34], [10.54, 10.351, 5.976], [3.642, 4.866, 9.785], [7.245, 7.762, 7.014], [2.833, 8.24, 2.081], [5.902, 6.442, 1.112], [6.901, 2.089, 3.196], [6.588, 10.363, 8.873], [4.19, 7.648, 8.002], [0.011, 8.884, 0.946], [5.977, 2.335, 6.006], [6.912, 5.389, 5.765], [9.27, 10.575, 3.343], [6.98, 5.011, 3.194], [9.853, 3.772, 2.433], [4.345, 1.088, 3.205], [8.495, 1.087, 7.176], [6.173, 8.713, 3.007], [8.204, 9.735, 1.019], [3.259, 10.235, 9.924], [0.647, 0.294, 9.786], [9.116, 1.469, 0.589], [5.524, 8.823, 0.082]], "Sn": [[8.602, 6.45, 6.165], [3.275, 4.298, 5.414], [5.17, 0.031, 10.29], [4.223, 8.502, 3.523], [2.038, 5.098, 0.203], [5.565, 6.494, 6.959], [0.838, 6.616, 5.644], [7.084, 8.104, 1.151], [2.063, 9.046, 0.345], [2.088, 1.389, 10.633], [9.015, 3.04, 7.47], [0.315, 9.333, 7.627], [4.998, 5.191, 2.441], [6.781, 3.569, 4.672], [8.538, 5.124, 2.018], [9.738, 10.435, 10.634], [6.499, 1.179, 7.588]], "Zn": [[2.478, 0.698, 3.122], [7.881, 5.43, 9.331], [5.189, 0.827, 4.875], [4.601, 3.271, 10.098], [2.251, 6.914, 8.402], [7.676, 8.739, 8.642], [7.544, 2.49, 10.534], [8.0, 0.747, 2.158], [10.169, 3.119, 0.336]]}}, "structure_relaxed_by_dft": {"cubic_cell_side_angstrom": 10.729, "positions_angstrom": {"Ga": [[3.448, 1.423, 7.655], [2.026, 6.488, 2.759], [6.875, 8.712, 4.914], [5.319, 2.019, 2.006]], "In": [[1.105, 3.848, 8.152], [8.775, 0.602, 5.172], [10.672, 3.579, 4.32], [3.607, 9.218, 6.62], [4.745, 6.83, 10.018], [1.225, 1.115, 5.812], [9.886, 8.598, 3.085], [10.299, 7.105, 10.422]], "O": [[2.761, 7.174, 10.469], [8.48, 7.886, 4.607], [6.87, 10.486, 5.31], [4.741, 3.872, 4.006], [1.728, 5.023, 4.285], [8.885, 5.07, 7.656], [6.129, 5.937, 8.79], [1.851, 5.352, 6.874], [4.447, 4.903, 6.752], [1.839, 8.08, 6.642], [4.94, 1.702, 8.873], [0.855, 7.578, 3.851], [5.506, 3.681, 1.143], [8.405, 4.382, 0.191], [3.165, 9.832, 4.548], [1.828, 0.062, 1.435], [3.944, 6.507, 3.726], [5.15, 8.089, 5.45], [7.296, 2.844, 8.648], [1.337, 3.181, 0.524], [9.362, 9.595, 8.8], [3.064, 5.122, 1.872], [9.951, 5.501, 4.982], [8.216, 7.339, 10.068], [8.65, 2.927, 5.222], [0.16, 2.894, 6.45], [0.976, 8.34, 9.251], [8.723, 7.097, 1.951], [10.176, 2.991, 9.069], [2.105, 10.693, 7.327], [2.937, 2.448, 6.124], [6.429, 1.079, 0.729], [3.965, 1.663, 0.52], [0.767, 5.585, 9.39], [1.105, 1.827, 3.911], [4.7, 0.262, 6.784], [10.166, 7.488, 6.889], [2.416, 2.39, 8.863], [0.655, 6.119, 1.347], [10.511, 10.319, 5.955], [3.622, 4.866, 9.736], [7.221, 7.771, 6.965], [2.837, 8.217, 2.078], [5.873, 6.432, 1.101], [6.887, 2.088, 3.197], [6.564, 10.326, 8.846], [4.166, 7.636, 7.994], [0.015, 8.863, 0.949], [5.964, 2.341, 5.998], [6.887, 5.394, 5.737], [9.282, 10.576, 3.342], [6.978, 5.003, 3.176], [9.834, 3.732, 2.434], [4.366, 0.994, 3.182], [8.481, 1.086, 7.174], [6.156, 8.688, 3.006], [8.185, 9.712, 1.043], [3.25, 10.216, 9.885], [0.636, 0.301, 9.771], [9.092, 1.466, 0.587], [5.491, 8.813, 0.101]], "Sn": [[8.585, 6.441, 6.141], [3.269, 4.281, 5.386], [5.157, 0.031, 10.267], [4.207, 8.487, 3.527], [2.024, 5.092, 0.195], [5.544, 6.493, 6.938], [0.834, 6.604, 5.624], [7.06, 8.085, 1.156], [2.06, 9.026, 0.34], [2.074, 1.388, 10.626], [9.001, 3.038, 7.456], [0.311, 9.314, 7.611], [4.996, 5.182, 2.431], [6.772, 3.573, 4.663], [8.565, 5.129, 2.033], [9.703, 10.406, 10.611], [6.489, 1.181, 7.577]], "Zn": [[2.482, 0.63, 3.144], [7.852, 5.391, 9.312], [5.202, 0.835, 4.86], [4.576, 3.273, 10.075], [2.233, 6.882, 8.376], [7.649, 8.701, 8.622], [7.516, 2.504, 10.53], [7.992, 0.759, 2.165], [10.143, 3.115, 0.346]]}}, "run_times": ["melt and quench on the learned potential PET-MAD-S 1.6 (with VASP's single points, to correct its pressure), 6 runs (99 to 102 atoms): 3,080 to 4,448 s each on 16 vCPUs (AMD EPYC, Intel Xeon).", "r²SCAN+rVV10 relaxation in VASP, 6 runs (99 to 102 atoms): 1,280 to 5,099 s each on 16 vCPUs (AMD EPYC, Intel Xeon).", "r²SCAN response to a field in VASP, 4 runs (99 to 102 atoms): 1,435 to 2,826 s each on 16 vCPUs (AMD EPYC, Intel Xeon).", "r²SCAN+rVV10 force constants in VASP, 4 runs (99 to 102 atoms): 1,368 to 2,092 s each on 16 vCPUs (AMD EPYC).", "r²SCAN+rVV10 elastic constants in VASP, 6 runs (99 to 102 atoms): 2,278 to 4,629 s each on 16 vCPUs (AMD EPYC, Intel Xeon).", "HSE06 levels in VASP, 4 runs (99 to 102 atoms): 254 to 375 s each on 16 vCPUs (AMD EPYC, Intel Xeon).", "r²SCAN optical spectrum in VASP, 4 runs (99 to 102 atoms): 1,434 to 2,921 s each on 16 vCPUs (AMD EPYC)."]}